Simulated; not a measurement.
{"step": "SiH2N(CH3)2* → SiHN(CH3)2* + H*", "face": "TiSi(210)", "about": "Part of a network of reactions for the thermal atomic layer deposition of TiSi on itself. The slab was cut from the crystal at rev-vdW-DF2's lattice (a = 6.520, b = 3.632, c = 4.994 Å), and is 8.2 Å thick, with its lowest 56% of atoms held and Si outermost. In rev-vdW-DF2 it had the lowest surface energy of 38 endings of 9 low-index faces that aren't polar, each in its smallest cell, at chemical potentials midway between those of the film's equilibria with its two neighbouring solids. In rev-vdW-DF2's tests of this slab with Cl, CO and an adatom, a finer k-mesh than the energies' moved an energy of adsorption by up to 0.005 eV (0.3%), a wider cell (where the site was the same) by 0.006 eV (0.4%), and more held layers by 0.03 eV (1.6%), where the percentages are of those energies' mean size.", "method": "Plane-wave PAW DFT in our DFT code. rev-vdW-DF2 made the structures and vibrations, from starts that learned potentials proposed, and r²SCAN+rVV10, optB88-vdW and RPBE are single points on those structures. optB88-vdW is close kin to rev-vdW-DF2, so their agreement shows little, and RPBE has no dispersion, so it binds large fragments too weakly. A star marks what is adsorbed. Each fragment is alone in its cell on a clean face, where a film that grows is crowded and rough. Energies are electronic, with no zero-point energy unless they say so. The slab is Ti32Si32, with its lowest 36 atoms held, in a cell of 0.97 nm² by 25 Å, with a dipole correction. Its k-mesh is 2×2 shifted for structures and 3×3 shifted for energies, which are extrapolated from a Gaussian smearing of 0.2 eV. Each energy had a search for lower electronic states. rev-vdW-DF2's also tested for a magnet, and the other methods have spin only where it found one. Wavenumbers are with the slab held still, so by the reduced mass the stretch of a bond to one of its atoms is too low, by up to about half where that atom is much the lighter. Reactants and products are each at their lowest found, and apart, from runs that aren't among those timed here. Atoms count as bonded within 1.22 times the sum of their covalent radii plus 0.1 Å, and hollows of different stacking aren't told apart.", "search": "The learned potential PET-MAD began 18 scans and 40 guesses with the bonds half made, and refined the lowest, which it also tried at 24 other places. Another learned potential climbed from 32 copies of the lowest tops. DFT tried 4 of the lowest paths, and a lower one may exist. Moves between sites and conformers are taken to be faster than the step. One calculator jumped between all these structures, which is the likely cause of any warning on its trajectory's energy.", "known_errors": ["Against 15 barriers of small molecules on Ru, Rh, Ir and NiAl, derived from measurements (three are those of functionals that match molecular beams, one of them RPBE), the mean absolute error was 0.41 eV (46% of the mean size) in rev-vdW-DF2, 0.50 (55%) in r²SCAN+rVV10, 0.35 (39%) in optB88-vdW and 0.16 (18%) in RPBE. On average rev-vdW-DF2 put the 7 from the gas 0.56 eV (77%) too low, the 5 splittings on the surface 0.29 eV (31%) too low and the 3 recombinations 0.28 eV (22%) too high. In rev-vdW-DF2, 29 differences between them of over 0.2 eV (0.87 on average) were 58% off, and 86% had the right sign. So rev-vdW-DF2 missed our pass mark (0.2 eV and 25%, with differences under 50% off and 85% right in sign). RPBE met it. Trends between faces are barely tested. No measured case had a halogen, a precursor or a large ligand, or was on Mo or a silicide.", "A random 162 steps were searched again on PET-MAD alone, about three times as hard and from another seed. In rev-vdW-DF2 its top was over 0.1 eV lower (about 14% of a typical barrier) in 24, and that much higher in 11. Only 10 of the lower ones were converged saddles that lead to the products, and those were at most 0.5 eV lower.", "As a test of the program alone, VASP made r²SCAN+rVV10 single points on the same structures for 1099 steps of smaller fragments without spin. Its barriers differed from our DFT code's by a mean 0.004 eV (0.6% of their mean size), and by at most 0.03."], "outcome": "The top is a saddle that was converged on DFT's forces, with a negative curvature along its mode. DFT relaxations from its two sides gave the structures before and after it. Those could stop at 0.05 eV/Å, so either may be a shelf and no true minimum.", "top_above_the_reactants_eV": {"rev-vdW-DF2": 0.29, "r²SCAN+rVV10": 0.34, "optB88-vdW": 0.34, "RPBE": 0.31, "range": "0.05 eV, 16% of their mean size (0.05 eV without RPBE)"}, "reaction_energy_eV": {"rev-vdW-DF2": 0.09, "r²SCAN+rVV10": 0.16, "optB88-vdW": 0.11, "RPBE": 0.14, "range": "0.07 eV, 56% of their mean size (0.07 eV without RPBE)", "signs": "agree"}, "rates": {"about": "By transition-state theory, at kT/h over the highest in free energy of the top and the two sides, with no tunnelling, diffusion or count of equivalent paths. Where two fragments meet, a constant is per site, and is to be multiplied by both coverages. The adsorbate's atoms vibrate harmonically on a rigid slab, with imaginary modes and those under 50 cm⁻¹ raised to that, which understates the entropy of what is loosely bound.", "°C": [200, 300, 400], "forward": {"rev-vdW-DF2_zero_point_change_to_the_top_eV": -0.08, "rev-vdW-DF2_prefactor_over_the_top_at_300_°C_per_s": "9.8e+12", "log10_rate_constant_per_s": {"rev-vdW-DF2": [10.6, 11.1, 11.4], "r²SCAN+rVV10": [10.2, 10.7, 11.1], "optB88-vdW": [10.2, 10.7, 11.1], "RPBE": [10.5, 11.0, 11.3], "range": [0.4, 0.4, 0.3], "range_without_RPBE": [0.4, 0.4, 0.3]}}, "backward": {"rev-vdW-DF2_zero_point_change_to_the_top_eV": -0.03, "rev-vdW-DF2_prefactor_over_the_top_at_300_°C_per_s": "8.4e+12", "log10_rate_constant_per_s": {"rev-vdW-DF2": [11.0, 11.4, 11.6], "r²SCAN+rVV10": [11.3, 11.6, 11.9], "optB88-vdW": [10.8, 11.2, 11.5], "RPBE": [11.4, 11.7, 11.9], "range": [0.6, 0.5, 0.4], "range_without_RPBE": [0.5, 0.4, 0.4]}}}, "in_rev-vdW-DF2": {"apart": {"SiH2N(CH3)2*": "N to 1 Ti; Si to 1 Si and 2 Ti; H to 1 Ti", "SiHN(CH3)2*": "N to 1 Ti; Si to 1 Si and 2 Ti", "H*": "H to 1 Si and 2 Ti"}, "along_the_path": {"before": {"eV_against_the_top_on_the_structures_mesh": -0.29, "parting_Si10–H12_Å": 1.57, "bonded": "N to 1 Ti; Si to 1 Si and 2 Ti; H to 1 Ti"}, "top": {"eV_against_the_top_on_the_structures_mesh": 0.0, "parting_Si10–H12_Å": 1.8, "bonded": "N to 1 Ti; Si to 1 Si and 2 Ti; H to 1 Ti"}, "after": {"eV_against_the_top_on_the_structures_mesh": -0.17, "parting_Si10–H12_Å": 2.44, "bonded": "N to 1 Ti; Si to 1 Si and 2 Ti; H to 2 Ti"}}, "at_the_top": {"bonds_to_the_slab_Å": {"N5–Ti(s)": [2.22], "Si10–Si(s)": [2.38], "Si10–Ti(s)": [2.53, 2.77], "H12–Ti(s)": [1.82]}, "own_bonds_Å": {"C1–N5": 1.48, "N5–C6": 1.48, "N5–Si10": 1.86, "Si10–H11": 1.5, "Si10–H12": 1.8}, "bader_charge_e": -0.54, "bader_charges_e": {"C1": 0.29, "N5": -1.39, "C6": 0.29, "Si10": 1.29}, "work_function_eV": {"clean": 4.59, "with_it": 3.9}, "d_band_centre_of_the_bonded_atoms_when_clean_eV": 1.05, "largest_move_of_a_slab_atom_Å": 0.21, "wavenumbers_cm-1": "349i 84 105 142 187 212 222 250 282 321 373 419 468 551 708 817 899 1014 1074 1097 1133 1205 1383 1409 1421 1429 1439 1446 1459 2065 2890 2897 2958 2962 3014 3018", "structure_Å": "C1 0.00 0.00 2.62; H2 -0.53 0.80 2.08; H3 0.20 0.33 3.65; H4 -0.65 -0.89 2.64; N5 1.27 -0.33 1.94; C6 2.00 -1.32 2.77; H7 2.95 -1.60 2.29; H8 1.38 -2.23 2.87; H9 2.21 -0.91 3.77; Si10 2.27 1.16 1.47; H11 2.90 1.51 2.79; H12 2.63 2.82 0.86; Ti(s) 1.33 -0.80 -0.23; Ti(s) 1.98 2.30 -0.76; Si(s) 3.81 0.12 0.00"}}, "run_times": ["a search for a fragment's poses with the learned potential PET-MAD (76 atoms): 444 s on 16 vCPUs (AMD EPYC).", "a search for a step's saddles with the learned potential PET-MAD (76 atoms): 293 s on 16 vCPUs (Intel Xeon).", "rev-vdW-DF2 search for a saddle and its ends in our DFT code, with the learned potential PET-MAD choosing the steps, 2 runs (76 atoms): 381 to 402 s each on 16 vCPUs (AMD EPYC).", "rev-vdW-DF2 relaxation of a slab in our DFT code (64 atoms): 52 s on 16 vCPUs (Intel Xeon).", "rev-vdW-DF2 single point on a slab in our DFT code, with a search for lower electronic states, 3 runs (64 to 76 atoms): 60 to 227 s each on 16 vCPUs (AMD EPYC, Intel Xeon).", "r²SCAN+rVV10 single point on a slab in our DFT code, with a search for lower electronic states, 2 runs (64 to 76 atoms): 198 to 346 s each on 16 vCPUs (Intel Xeon).", "optB88-vdW single point on a slab in our DFT code, with a search for lower electronic states, 2 runs (64 to 76 atoms): 31 to 72 s each on 16 vCPUs (AMD EPYC, Intel Xeon).", "RPBE single point on a slab in our DFT code, with a search for lower electronic states, 2 runs (64 to 76 atoms): 32 to 33 s each on 16 vCPUs (AMD EPYC, Intel Xeon).", "searches for saddles and their ends with a learned potential, and not DFT (76 atoms): 20 s on one shared H100.", "rev-vdW-DF2 force constants of an adsorbate by finite differences in our DFT code, 2 runs (76 atoms): 412 to 421 s each on 16 vCPUs (AMD EPYC)."]}